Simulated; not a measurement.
{"formula": "CdF2", "space_group": "Fm-3m", "property": "Bader charges", "method": {"name": "r²SCAN, with Bader's analysis of the density", "program": "our DFT code", "known_error": "In our tests on over 100 crystals, our DFT code's and VASP's mean charges of an element differed by 0.01 e in the median, and by about 0.3 e at most, in perchlorates, where our DFT code's match a calculation with all the electrons."}, "notes": ["A Bader charge is not an oxidation state: in a salt it's usually smaller, and in an alloy it also counts how the atoms share the space.", "Our own script averages the atoms' charges, and gives any maximum of the density on a bond between two like atoms of a non-metal or metalloid to those atoms.", "The remaining notes are on the crystal's structure and ground state.", "The gap of a halide in r²SCAN is typically 25 to 35% too narrow, by our tests."], "structure": {"cell": {"a": 5.389}, "sites": [["Cd", "4a", 0, 0, 0], ["F", "8c", 0.25, 0.25, 0.25]], "relaxed_in": "r²SCAN", "starting_structure": "a measured one from the Crystallography Open Database"}, "values": {"mean_charges_e": {"Cd": 1.53, "F": -0.77}, "mean_basin_volumes_Å3": {"Cd": 13.6, "F": 12.7}}, "ground_state": {"method": "r²SCAN", "program": "our DFT code", "energy_above_hull_meV_per_atom": 0, "magnetic_order": "none"}, "notes_on_the_results": {"notes": ["The remaining notes are on the crystal's structure and ground state.", "Only estimates put some other structures of this formula higher, so one may still be lower. They rest on stored DFT results in our DFT code's r²SCAN+rVV10 and VASP's r²SCAN+D4, shifted by a fit to the scale of our DFT code's r²SCAN. Only the shift depends on structures that a learned potential relaxed."]}, "run_times": {"this_property": ["Our DFT code, r²SCAN single point with Bader charges (3 atoms, 1,024 k-points): 6 s on 4 vCPUs (Intel Xeon)."]}}